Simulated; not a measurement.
{"formula": "Rb2MgZnF6", "space_group": "P4/mmm", "property": "relaxed structure and formation energy", "method": {"name": "r²SCAN", "program": "dft", "known_error": "On oxides and halides in our tests, it missed measured formation enthalpies by 0.07 eV per atom and volumes by 1% on average. Its competing phases and elements may have used any of our builds. Put on one zero, their energies agreed within 0.13 meV per atom in nine of ten, but about one magnetic run in fifty ended in another state."}, "notes": ["A learned potential took the relaxation's first steps, and DFT finished it. No distortion of lower symmetry was looked for, except any that an order of spins or orbitals brings, so the crystal may be unstable against one.", "The hull is built from a list of measured and predicted phases of these elements, in the same method. Most of those were relaxed by a learned potential and then loosely by DFT, which in a few left the potential's cell as it was.", "A label such as F1 counts that element's sites, in the structure's order.", "The formation energy is relative to bcc Rb, hcp Mg, hcp Zn and F₂ molecules.", "Our list of phases has no other structure of this formula, so none was compared.", "The gap of a halide in r²SCAN is typically 25 to 35% too narrow, by our tests."], "values": {"formation_energy_eV_per_atom": -3.178, "energy_above_hull_meV_per_atom": 1, "cohesive_energy_eV_per_atom": 4.17, "band_gap_eV": 5.99, "gap_is_direct": false, "least_direct_gap_eV": 6.49, "density_g_per_cm3": 4.57, "volume_Å3_per_atom": 13.62, "magnetic_order": "none", "dimensions_of_bonding": 3, "is_polar": false, "nearest_neighbours_Å": {"Mg–F": 2.02, "Zn–F": 2.04, "Rb–F": 2.89}, "neighbours": {"Rb": "12 F at 2.89 Å [RbF₁₂ cuboctahedron]", "Mg": "6 F (4 at 2.02 and 2 at 2.04 Å) [MgF₆ octahedron]", "Zn": "6 F (2 at 2.04 and 4 at 2.06 Å) [ZnF₆ octahedron]", "F1": "2 Mg at 2.04 Å (180° apart) and 4 Rb at 2.89 Å", "F2": "2 Zn at 2.04 Å (180° apart) and 4 Rb at 2.89 Å", "F3": "1 Mg at 2.02 Å, 1 Zn at 2.06 Å and 4 Rb at 2.89 Å"}, "shortest_distances_of_other_pairs_Å": {"Rb–Mg": 3.54, "Rb–Zn": 3.54}, "lowest_mixture_of_other_formulas": [{"formula": "RbMgF3", "space_group": "Pm-3m", "share_of_atoms": 0.5, "formation_energy_eV_per_atom": -3.541, "structure_is_from": "the Materials Project"}, {"formula": "RbZnF3", "space_group": "Pm-3m", "share_of_atoms": 0.5, "formation_energy_eV_per_atom": -2.817, "structure_is_by_analogy": true}], "energy_above_that_mixture_meV_per_atom": 1}, "structure": {"cell": {"a": 5.776, "c": 4.083}, "sites": [["Rb", "2e", 0, 0.5, 0.5], ["Mg", "1a", 0, 0, 0], ["Zn", "1c", 0.5, 0.5, 0], ["F", "1b", 0, 0, 0.5], ["F", "1d", 0.5, 0.5, 0.5], ["F", "4j", 0.2472, 0.2472, 0]], "relaxed_in": "r²SCAN", "before_relaxation": {"source": "a calculated one, made by putting other elements into a structure from the Materials Project or the Crystallography Open Database and relaxing it with the learned potential PET-OMat", "space_group": "P4/mmm", "cell": {"a": 5.881, "c": 4.156}, "sites": [["Rb", "2e", 0, 0.5, 0.5], ["Mg", "1a", 0, 0, 0], ["Zn", "1c", 0.5, 0.5, 0], ["F", "1b", 0, 0, 0.5], ["F", "1d", 0.5, 0.5, 0.5], ["F", "4j", 0.2467, 0.2467, 0]]}}, "notes_on_the_results": {"notes": ["Through its 6 F, Mg shares corners with 2 Mg (Mg–F–Mg 180°) and 4 Zn. Through its 6 F, Zn shares corners with 4 Mg and 2 Zn (Zn–F–Zn 180°). That count leaves out Rb.", "No moments survive from a start with parallel spins.", "The band gap is indirect, from A to Γ. The least direct gap lies at Γ."]}, "run_times": {"relaxation_and_ground_state": ["The learned potential PET-MAD, first guess at the structure, which DFT may not use (10 atoms): 10 s on 4 vCPUs (Intel Xeon).", "r²SCAN single point, 2 runs (10 atoms): 6 s (300 k-points) and 9 s (72 k-points, spin-polarised) on 4 vCPUs.", "r²SCAN relaxation (10 atoms, 72 k-points, 4 steps): 5 s on 4 vCPUs (AMD EPYC).", "r²SCAN single point with band energies, 2 runs (10 atoms, 72 k-points): 3 s (bands at 6 k-points) and 6 s (bands at 67 k-points) on 4 vCPUs (AMD EPYC).", "Together these used 2.6 vCPU-minutes."]}}